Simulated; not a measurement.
{"formula": "Ag5AuF6", "space_group": "C2/m", "property": "orbital make-up of the electronic states", "method": {"name": "r²SCAN, with Löwdin's projections of the states", "program": "our DFT code", "known_error": "In our tests on 61 crystals, our DFT code and VASP agreed within 0.05 eV on a centre and 1 point on a share nine times in ten, but another choice of orbitals often changes a share by 10 to 60% of itself, and typically moves a centre by 0.1 eV, or by 0.3 for an early metal's d and 0.7 for a metal's p."}, "notes": ["Our DFT code projects the states on free atoms' orbitals, made orthogonal by Löwdin's method, and our own script averages over energy, so counts and shares are approximate.", "A shell's centre is the mean energy of the middle 80% of its filled states, over all its element's atoms, and its marks are the means around their 10% and 90% points. Its count includes its share of the bonds, so a formally empty shell has one too.", "What a shell has below the lowest energy that is counted, as in the 2s bands of N, O and F, is left out, so its count can be short.", "Energies are from the valence-band top, and states are counted down to −12 eV. A shell may have gaps between its marks, so its centre is a mean and needn't be a level. Weight in a distant band can pull a mark far out, and the centre too.", "The shares of the highest filled and the lowest empty state are means over any states that are degenerate with them. Those within 0.3 eV can differ, since a flatter band nearby can outweigh that state.", "These states are calculated without spin–orbit coupling, which would split Au 5d.", "The remaining notes are on the crystal's structure and ground state.", "r²SCAN puts Cu's and Ag's filled d levels too high, so such a compound's gap is typically 1 to 2 eV too narrow, and can close."], "caution": "Some of these results are doubtful; see the notes after them.", "values": {"filled_shells": {"Ag 4d": {"electrons_per_atom": 9.9, "centre_eV": -1.83, "lower_mark_eV": -3.9, "upper_mark_eV": -0.8}, "Au 5d": {"electrons_per_atom": 9.4, "centre_eV": -2.86, "lower_mark_eV": -5.7, "upper_mark_eV": -1.3}, "F 2p": {"electrons_per_atom": 5.7, "centre_eV": -4.3, "lower_mark_eV": -5.7, "upper_mark_eV": -1.3}}, "shares_within_0.3_eV_of_the_valence_band_top_percent": {"Ag 4d": 65, "F 2p": 27, "Au 5d": 5, "the rest": 3}, "shares_within_0.3_eV_of_the_conduction_band_bottom_percent": {"Au 5d": 25, "F 2p": 14, "Ag 4d": 7, "the rest": 54}, "shares_of_the_highest_filled_state_percent": {"Ag 4d": 58, "F 2p": 29, "Au 5d": 9, "the rest": 3}, "shares_of_the_lowest_empty_state_percent": {"Au 5d": 31, "F 2p": 13, "Ag 4d": 9, "the rest": 47}}, "structure": {"cell": {"a": 6.181, "b": 10.077, "c": 5.788, "beta": 95.71}, "sites": [["Ag", "2a", 0, 0, 0], ["Ag", "4g", 0, 0.3627, 0], ["Ag", "4h", 0, 0.2139, 0.5], ["Au", "2d", 0, 0.5, 0.5], ["F", "4i", 0.2139, 0, 0.6352], ["F", "8j", 0.1969, 0.1761, 0.194]], "relaxed_in": "r²SCAN", "starting_structure": "a calculated one from the Alexandria database"}, "ground_state": {"method": "r²SCAN", "program": "our DFT code", "energy_above_hull_meV_per_atom": 44, "magnetic_order": "none"}, "notes_on_the_results": {"notes": ["The rest of the states lies in shells that aren't named, such as most elements' outer s, or in no orbital, as between the atoms. At the conduction-band bottom it is so large that the named shells are a poor description. Most metals' empty p shells aren't projected on, so their neighbours' counts and shares take in part of that weight."]}, "run_times": {"this_property": ["Our DFT code, r²SCAN single point with density of states (12 atoms, 180 k-points, 1,210-point k-mesh for the density of states): 26 s on 16 vCPUs (AMD EPYC)."]}}